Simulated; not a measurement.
{"formula": "TiPO4", "space_group": "Cmcm", "property": "effective masses", "method": {"name": "r²SCAN+U without spin–orbit coupling or phonons, as the bare bands' conductivity masses, averaged over each edge's carriers at 300 K", "program": "The DFT code and BoltzTraP2 26.3.1"}, "notes": ["A carrier's mass is the harmonic mean over directions.", "The distance to the next band is the least at one k-point, among the states within 0.1 eV of the edge.", "The moments are held in their order, which a real crystal may have lost at 300 K. Another order, even of nearly the same energy, can halve or double a heavy mass.", "Values are capped at 50 mₑ. A heavier mass is only rough, and the interpolation's noise can make it far too light.", "These masses can depend strongly on the U, and with the same U two codes differed by a quarter in one of our tests. Real carriers in such a crystal may hop as small polarons, which are left out.", "Coordinates of k are in the reciprocal axes of the conventional cell.", "The remaining notes are on the crystal's structure and ground state.", "r²SCAN+U can choose the wrong magnetic order, or give one to a crystal that really has none.", "A U can give moments to a compound with one d electron that really has none, as it does the metal SrVO₃, and VO₂, whose ions really pair."], "caution": "Some of these results are doubtful; see the notes after them.", "values": {"electron_mass_mₑ": 5.2, "electron_masses_by_direction_mₑ": {"along a": 4.1, "along b": 4.2, "along c": 9.7}, "electron_density_of_states_mass_mₑ": 4.3, "effective_density_of_conduction_states_at_300_K_per_cm3": 2.2e+20, "conduction_bottom_at": "zone-boundary point k = (0, 1, 0)", "distance_to_the_next_conduction_band_of_its_spin_eV": 0.19, "hole_mass_mₑ": 4.7, "hole_masses_by_direction_mₑ": {"along a": 2.8, "along c": 3.6, "along b": "over 50"}, "hole_density_of_states_mass_mₑ": 9.4, "effective_density_of_valence_states_at_300_K_per_cm3": 7.3e+20, "valence_top_at": "near k = (0.46, 0, 0.5)", "distance_to_the_next_valence_band_of_its_spin_eV": 2.26}, "structure": {"cell": {"a": 5.304, "b": 7.935, "c": 6.434}, "sites": [["Ti", "4a", 0, 0, 0], ["P", "4c", 0, 0.3495, 0.25], ["O", "8f", 0, 0.2423, 0.0541], ["O", "8g", 0.2411, 0.4615, 0.25]], "relaxed_in": "r²SCAN+U (U = 1.4 eV on Ti)", "starting_structure": "a calculated one from the Open Quantum Materials Database"}, "ground_state": {"method": "r²SCAN+U", "program": "dft", "energy_above_hull_meV_per_atom": 0, "magnetic_order": "antiferromagnetic"}, "notes_on_the_results": {"notes": ["Holes, whose edge lies at a point near k = (0.46, 0, 0.5): 2.79 mₑ along a, 3.63 along c and 120 along b, with a harmonic mean of 4.67. Their density-of-states mass, with all bands and valleys, is 9.42 mₑ. At the edge's own wavevector, the next band of its spin lies 2.75 eV lower. Among the states within 0.1 eV of the edge, that vertical distance falls to about 2.26 eV.", "The remaining notes are on the crystal's structure and ground state.", "The crystal's relaxation began in space group P2_1/m with 24 atoms in the primitive cell, and ended within 0.03 Å of the higher symmetry of space group Cmcm."], "on_the_method": {"known_error": "We have no test on magnets or on bands as narrow as its electrons' and holes', whose masses depend strongly on the functional and the U, and whose real carriers often hop as small polarons."}}, "run_times": {"this_property": ["r²SCAN+U single point with band energies, 4 runs (12 atoms, 320 k-points, spin-polarised): from 13 s (bands at 112 k-points) to 19 s (bands at 320 k-points) on 16 vCPUs (AMD EPYC), summing to 64 s.", "BoltzTraP2, band interpolation and Boltzmann transport (12 atoms, 6 bands, 371 irreducible k-points): 5 s on 4 vCPUs (AMD EPYC).", "Together these used 17 vCPU-minutes."]}}